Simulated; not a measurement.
{"formula": "Ag2Zn3Al2", "space_group": "C2/m", "property": "plasma frequency and Fermi velocity", "method": {"name": "r²SCAN", "program": "Our DFT code and BoltzTraP2 26.3.1", "known_error": "In our tests on 28 metals, its plasma frequencies missed the measured ones by 13% in the median and were mostly too high, most of all in the magnets Fe and FeSn, at 1.7 and 2.6 times the measured."}, "notes": ["BoltzTraP2 interpolated the bands from 4324 irreducible k-points. The sums over the Fermi surface are at 300 K, without spin–orbit coupling. The plasma frequency is Drude's, unscreened. All electrons are taken to have one mean free path λ, which isn't calculated. Correlations that make electrons heavier are left out."], "structure": {"cell": {"a": 13.196, "b": 2.981, "c": 6.437, "beta": 118.32}, "sites": [["Ag", "4i", 0.145, 0, 0.4745], ["Zn", "2a", 0, 0, 0], ["Zn", "4i", 0.2142, 0, 0.1284], ["Al", "4i", 0.4363, 0, 0.2559]], "relaxed_in": "r²SCAN", "starting_structure": "a calculated one from the Alexandria database"}, "values": {"plasma_frequency_eV": 7.05, "rms_fermi_velocity_1e5_m_per_s": 10.1, "resistivity_times_mean_free_path_1e-16_ohm_m2": 10.7, "lowest_plasma_frequency_eV": 5.84, "highest_plasma_frequency_eV": 8.23, "resistivity_times_mean_free_path_along_best_axis_1e-16_ohm_m2": 8.16, "resistivity_times_mean_free_path_along_worst_axis_1e-16_ohm_m2": 15.5}, "ground_state": {"method": "r²SCAN", "program": "our DFT code", "energy_above_hull_meV_per_atom": 68, "magnetic_order": "none"}, "repeats": [{"of": "a sum over the Fermi surface", "report": ["Fermi surface at 300 K, on the structure that our DFT code relaxed, by BoltzTraP2 on VASP's bands in r²SCAN without spin–orbit coupling.", "The plasma frequency is 8.23 eV along b, 6.86 at 7° from the normal to the bc plane and 5.84 at 7° from c, with a root mean square of 7.05. The root-mean-square velocity is 10.1 × 10⁵ m/s. On its own k-mesh and at 300 K, this sum has 0.30 states per eV and atom at the Fermi level.", "With one mean free path for all electrons, the resistivity times that path is 8.16 × 10⁻¹⁶ Ω m² along b, 10.7 at 9° from the normal to the bc plane and 15.5 at 9° from c, with a harmonic mean of 10.7.", "Each run chooses its own uniform k-mesh, which here has 16,875 points, so part of any difference from another run may be the mesh's."], "run_times": {"this_calculation": ["BoltzTraP2, band interpolation and Boltzmann transport, 3 runs (7 atoms, 4 bands): from 15 s (482 irreducible k-points) to 19 s (180 irreducible k-points) on 4 vCPUs, summing to 50 s.", "BoltzTraP2, band interpolation and Boltzmann transport (7 atoms, 4 bands, 4,324 irreducible k-points): 55 s on 32 vCPUs (AMD EPYC)."]}}], "notes_on_the_results": {"notes": ["The plasma frequency is 8.23 eV along b, 6.86 at 7° from the normal to the bc plane and 5.84 at 7° from c, with a root mean square of 7.05. On their own k-mesh, these sums have 0.30 states per eV and atom at the Fermi level.", "The resistivity times λ is 8.16 × 10⁻¹⁶ Ω m² along b, 10.8 at 9° from the normal to the bc plane and 15.5 at 9° from c, with a harmonic mean of 10.7."]}, "run_times": {"this_property": ["Our DFT code, r²SCAN single point with band energies, 9 runs (7 atoms, 450 k-points): from 9 s (bands at 482 k-points) to 24 s (bands at 1,441 k-points) on 16 vCPUs, summing to 2.1 min.", "BoltzTraP2, band interpolation and Boltzmann transport, 3 runs (7 atoms, 4 bands): from 14 s (482 irreducible k-points) to 17 s (1,334 irreducible k-points) on 4 vCPUs (AMD EPYC), summing to 48 s.", "BoltzTraP2, band interpolation and Boltzmann transport (7 atoms, 4 bands, 4,324 irreducible k-points): 46 s on 32 vCPUs (Intel Xeon).", "Together these used 61 vCPU-minutes."]}}